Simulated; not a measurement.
{"material": "amorphous SiO₂/largely crystalline HfO₂ with an oxide layer of 75% Zr and 25% Y", "family": "dipole layers between amorphous silica and largely crystalline hafnia", "design": {"dopant": "Y", "codopant": "Zr", "share": 75}, "added_cations_1e14_per_cm2": {"Y": 1.81, "Zr": 5.44}, "method": "Learned potentials made this structure. NEP89 quenched the two films, and PET-MAD relaxed them, and then, with every mass set to 25 u, melted the middle of the stack at 5000 K, held it at 3200 K for 4.5 ps, cooled it to 1400 K in 9 ps and then to 100 K, and relaxed it. r²SCAN at 500 eV (PAW, Γ point, dipole correction) then relaxed it for up to 12 steps, towards 0.12 eV/Å. Atoms tagged 0 stayed where the potentials put them, and those tagged 2 moved as one body. The undoped stacks' and crystalline oxides' values were calculated beforehand in the DFT code, with the same PAW files. A threshold shift is the vacuum step of a blank, which is the same stack with a layer of HfO₂, less this stack's.", "check_against_measurements": "This method missed its check: for six elements, differences between mean shifts were 0.32 V off, where 0.25 was allowed and predicting no change gives 0.44. That supports a large change's direction, and not its size. The other quantities are unchecked. Measured with Y alone, in other stacks: −0.14 V for 0.1 nm of its oxide, and −0.22 V for 0.7 nm (Zheng et al., IEEE Transactions on Electron Devices, 2022). No measured shift was compared for Zr.", "limits": "There is no silicon channel, gate metal or fixed charge, and the layer was put at the interface by hand. The potentials have no explicit long-range electrostatics. PET-MAD's energies favour large dipoles more than r²SCAN's do, so it probably exaggerates differences between layers. The slab's free faces can set its gap. The melt's height is fixed by an assumed volume for each oxide, which the added thickness mostly repeats.", "note": "This is one small glass. Its step scatters from glass to glass by 0.6 to 1.2 V, depending on the layer, so only the mean of many is a prediction. A state's shares are as the DFT code divides it among the atoms, and another division would give other shares.", "zero_of_the_shifts": "The blank only adds HfO₂ to HfO₂, which should shift nothing, yet its vacuum step lies 0.26 ± 0.05 V from that of the stack with no layer, for an unknown cause. So the zero of these shifts is unsure by about that much, and those from the blank were mostly more negative than the measured ones. This layer's mean shift is negative from the blank and positive from the stack with no layer, so the calculation doesn't show which way it moves a threshold.", "threshold_shift_of_all_cells_V": {"mean": -0.12, "standard_error": 0.061, "cells": 127, "mean_from_the_stack_with_no_layer": 0.141}, "r2SCAN": {"vacuum_step_hafnia_less_silica_eV": -1.014, "slab_gap_eV": 4.26, "highest_filled_state_shares": {"O": 0.94, "Si": 0.0, "Hf": 0.05, "Y": 0.0, "Zr": 0.01}, "lowest_empty_state_shares": {"O": 0.39, "Si": 0.0, "Hf": 0.6, "Y": 0.0, "Zr": 0.01}, "threshold_shift_V": 0.24, "largest_force_left_eV_per_angstrom": 0.049, "dopants": {"Y": {"effective_coordination_number": 5.8, "oxygen_bond_angstrom": 2.284, "share_of_its_oxygens_on_Si": 0.46, "share_of_its_oxygens_on_Hf": 0.77}, "Zr": {"effective_coordination_number": 5.0, "oxygen_bond_angstrom": 2.078, "share_of_its_oxygens_on_Si": 0.35, "share_of_its_oxygens_on_Hf": 0.62}}, "Si_O_Si_bridges": 39, "oxygens_on_one_Si": 17, "O_O_bonds": 0}, "structure_from_the_learned_potentials": {"cell_angstrom": [10.5, 10.5, 29.0], "elements": "O O O O O O Si O O O O Si O Si O O O O O O Si Si O O O Si O O Si Si O O Si O O O Si Si O O O Si O Si O Si O O O O O Si Si Si O O Si Si O Si O Si O Si O O O Si O O O Si O O O Hf O O O Hf Hf Hf O O O Hf Hf O O O O O O O O O O O Hf O O Hf O Hf O Hf O O Hf Hf O O Hf O O Hf Hf Hf O O O O O Hf Hf Hf O O O O O O Hf O O O Hf Hf O O Hf Hf O O O O O Y O O Zr Zr Zr O Y O O O O O O Zr O O Zr Zr O", "tags": "10001101011011010100010001101011110100110100101110011000110110110010001012112222121121221212222111111221211221212112211222212111121221121112221211111111111111111111111", "positions_angstrom": [[7.435, 5.208, 12.308], [0.661, 9.747, 8.034], [6.392, 0.08, 5.769], [7.056, 6.276, 7.659], [8.894, 0.906, 11.498], [6.626, 4.564, 9.662], [3.548, 4.322, 8.281], [0.714, 0.333, 12.596], [1.014, 5.761, 5.411], [2.063, 8.992, 10.364], [0.559, 4.884, 16.344], [2.032, 4.522, 5.71], [3.596, 7.362, 16.132], [6.145, 9.54, 9.699], [0.21, 8.219, 5.916], [8.512, 2.121, 9.31], [8.786, 9.761, 6.759], [3.624, 5.442, 9.405], [6.623, 9.384, 8.184], [3.448, 2.837, 8.928], [7.683, 5.137, 8.59], [4.359, 10.187, 15.142], [4.848, 4.446, 7.312], [6.923, 8.059, 5.834], [3.56, 4.6, 5.058], [10.342, 6.026, 9.38], [4.974, 4.839, 11.644], [0.083, 6.417, 7.823], [1.598, 10.132, 9.316], [8.781, 2.547, 7.784], [5.388, 8.52, 10.528], [2.515, 4.045, 11.385], [1.697, 7.715, 11.284], [4.664, 9.756, 16.718], [0.452, 0.403, 5.656], [0.216, 2.748, 11.667], [10.4, 6.648, 6.213], [6.131, 1.59, 6.337], [0.505, 4.605, 9.812], [5.708, 6.463, 14.633], [1.228, 3.154, 5.261], [0.887, 4.156, 11.341], [7.602, 1.926, 6.896], [0.953, 1.858, 6.222], [0.478, 7.101, 10.421], [5.069, 4.354, 5.705], [8.751, 5.924, 9.557], [5.093, 1.06, 14.881], [6.893, 2.762, 11.398], [2.431, 1.623, 6.832], [10.278, 2.245, 7.276], [0.003, 1.181, 11.449], [7.717, 1.608, 10.635], [3.51, 1.493, 8.024], [5.62, 2.829, 5.385], [5.017, 1.381, 7.49], [2.213, 7.908, 16.814], [6.529, 4.364, 11.299], [8.871, 6.285, 5.726], [3.556, 5.201, 10.99], [0.712, 0.762, 10.05], [7.275, 6.494, 6.068], [2.757, 10.11, 14.836], [9.337, 0.297, 15.747], [2.263, 4.556, 7.322], [8.531, 4.134, 7.652], [6.636, 0.458, 10.237], [10.399, 9.663, 6.589], [6.222, 5.468, 5.313], [3.064, 0.186, 8.833], [1.509, 8.139, 12.855], [7.186, 9.444, 6.648], [9.399, 9.571, 14.667], [3.972, 10.21, 23.929], [2.262, 9.177, 17.857], [7.505, 0.278, 18.156], [9.209, 2.563, 21.928], [7.469, 7.77, 23.884], [7.474, 10.212, 23.932], [5.72, 3.811, 23.512], [4.032, 0.063, 18.523], [7.471, 1.152, 22.407], [2.235, 1.206, 18.41], [7.456, 1.493, 20.158], [3.97, 2.517, 23.879], [0.431, 5.299, 18.462], [3.975, 6.397, 22.406], [9.222, 0.033, 22.118], [5.069, 4.547, 17.184], [3.969, 4.96, 23.937], [0.652, 9.09, 19.948], [2.215, 2.557, 21.927], [0.475, 4.957, 23.942], [9.217, 7.811, 21.926], [5.724, 0.034, 22.114], [7.352, 3.826, 16.375], [6.058, 3.718, 14.187], [4.042, 1.255, 20.259], [5.567, 2.695, 19.826], [7.085, 4.028, 19.545], [0.401, 3.88, 19.973], [5.724, 9.062, 23.504], [5.717, 2.56, 21.924], [0.313, 5.573, 14.373], [7.47, 4.962, 23.941], [9.034, 2.953, 19.801], [9.341, 6.88, 14.494], [0.465, 2.515, 23.882], [9.219, 3.812, 23.516], [5.584, 7.884, 19.827], [5.723, 5.281, 22.122], [5.711, 6.968, 18.04], [7.472, 6.4, 22.412], [3.953, 6.672, 20.301], [7.987, 1.087, 16.173], [2.225, 9.059, 23.504], [0.475, 6.394, 22.409], [5.813, 7.847, 16.17], [5.636, 1.608, 18.018], [2.231, 7.806, 21.92], [7.464, 2.518, 23.884], [3.979, 7.768, 23.877], [9.223, 5.284, 22.129], [2.278, 7.813, 19.797], [3.971, 1.148, 22.404], [9.32, 7.93, 19.839], [0.505, 6.557, 20.234], [8.754, 9.715, 19.311], [0.417, 1.387, 20.316], [0.48, 7.765, 23.876], [3.81, 9.114, 19.878], [2.223, 5.279, 22.119], [9.222, 9.063, 23.509], [3.963, 3.778, 19.935], [7.487, 6.995, 20.171], [0.473, 10.206, 23.935], [6.901, 5.172, 17.822], [2.233, 2.802, 19.77], [9.871, 9.914, 17.052], [2.22, 0.031, 22.116], [0.47, 1.147, 22.409], [2.221, 3.81, 23.512], [2.004, 6.716, 17.971], [5.724, 7.809, 21.92], [2.07, 4.06, 18.142], [9.112, 4.432, 18.228], [3.502, 3.128, 15.736], [9.472, 3.137, 16.302], [9.715, 7.112, 18.016], [2.431, 5.589, 14.593], [7.39, 5.148, 14.342], [5.496, 2.792, 15.803], [3.029, 4.792, 16.476], [7.415, 9.024, 16.694], [3.824, 7.074, 13.773], [0.01, 1.312, 15.347], [3.003, 6.671, 11.543], [5.029, 8.896, 14.413], [0.985, 8.009, 15.749], [7.57, 6.47, 16.313], [0.469, 5.238, 12.43], [0.962, 9.703, 14.128], [9.282, 4.227, 14.449], [6.014, 9.698, 19.017], [9.14, 7.923, 16.202], [0.438, 0.158, 18.719], [9.351, 1.702, 18.272]]}, "structure_after_r2SCAN": {"cell_angstrom": [10.5, 10.5, 29.0], "elements": "O O O O O O Si O O O O Si O Si O O O O O O Si Si O O O Si O O Si Si O O Si O O O Si Si O O O Si O Si O Si O O O O O Si Si Si O O Si Si O Si O Si O Si O O O Si O O O Si O O O Hf O O O Hf Hf Hf O O O Hf Hf O O O O O O O O O O O Hf O O Hf O Hf O Hf O O Hf Hf O O Hf O O Hf Hf Hf O O O O O Hf Hf Hf O O O O O O Hf O O O Hf Hf O O Hf Hf O O O O O Y O O Zr Zr Zr O Y O O O O O O Zr O O Zr Zr O", "tags": "10001101011011010100010001101011110100110100101110011000110110110010001012112222121121221212222111111221211221212112211222212111121221121112221211111111111111111111111", "positions_angstrom": [[7.393, 5.141, 12.322], [0.661, 9.747, 8.034], [6.392, 0.08, 5.769], [7.056, 6.276, 7.659], [8.898, 0.904, 11.506], [6.625, 4.546, 9.647], [3.548, 4.322, 8.281], [0.681, 0.262, 12.608], [1.014, 5.761, 5.411], [2.065, 8.961, 10.343], [0.428, 4.67, 16.33], [2.032, 4.522, 5.71], [3.459, 7.215, 16.126], [6.17, 9.48, 9.709], [0.21, 8.219, 5.916], [8.507, 2.096, 9.303], [8.786, 9.761, 6.759], [3.612, 5.458, 9.387], [6.623, 9.384, 8.184], [3.448, 2.837, 8.928], [7.683, 5.137, 8.59], [4.235, 10.031, 15.13], [4.848, 4.446, 7.312], [6.923, 8.059, 5.834], [3.56, 4.6, 5.058], [10.336, 6.001, 9.373], [4.957, 4.803, 11.607], [0.083, 6.417, 7.823], [1.605, 10.12, 9.314], [8.781, 2.547, 7.784], [5.431, 8.412, 10.488], [2.505, 4.053, 11.368], [1.686, 7.699, 11.272], [4.546, 9.589, 16.7], [0.452, 0.403, 5.656], [0.258, 2.705, 11.68], [10.4, 6.648, 6.213], [6.131, 1.59, 6.337], [0.486, 4.572, 9.798], [5.57, 6.312, 14.623], [1.228, 3.154, 5.261], [0.879, 4.129, 11.329], [7.602, 1.926, 6.896], [0.953, 1.858, 6.222], [0.476, 7.067, 10.416], [5.069, 4.354, 5.705], [8.746, 5.92, 9.56], [4.993, 0.888, 14.852], [6.864, 2.721, 11.362], [2.431, 1.623, 6.832], [10.278, 2.245, 7.276], [0.009, 1.144, 11.463], [7.715, 1.57, 10.626], [3.51, 1.493, 8.024], [5.62, 2.829, 5.385], [5.017, 1.381, 7.49], [2.059, 7.728, 16.79], [6.508, 4.323, 11.278], [8.871, 6.285, 5.726], [3.549, 5.199, 10.967], [0.712, 0.73, 10.063], [7.275, 6.494, 6.068], [2.623, 9.994, 14.88], [9.171, 0.108, 15.692], [2.263, 4.556, 7.322], [8.531, 4.134, 7.652], [6.661, 0.388, 10.263], [10.399, 9.663, 6.589], [6.222, 5.468, 5.313], [3.064, 0.186, 8.833], [1.47, 8.091, 12.84], [7.186, 9.444, 6.648], [9.256, 9.385, 14.612], [3.802, 9.997, 23.895], [2.108, 8.998, 17.823], [7.316, 0.098, 18.134], [9.038, 2.35, 21.894], [7.298, 7.557, 23.85], [7.304, 9.999, 23.898], [5.549, 3.598, 23.478], [3.863, -0.131, 18.499], [7.3, 0.939, 22.372], [2.067, 1.015, 18.388], [7.294, 1.286, 20.117], [3.799, 2.304, 23.845], [0.272, 5.096, 18.442], [3.804, 6.184, 22.372], [9.051, -0.18, 22.084], [4.926, 4.358, 17.164], [3.798, 4.747, 23.903], [0.481, 8.889, 19.91], [2.044, 2.344, 21.892], [0.304, 4.744, 23.907], [9.046, 7.598, 21.892], [5.553, -0.179, 22.08], [7.214, 3.65, 16.342], [5.914, 3.591, 14.148], [3.881, 1.057, 20.225], [5.403, 2.506, 19.798], [6.925, 3.825, 19.516], [0.238, 3.684, 19.952], [5.553, 8.849, 23.47], [5.547, 2.347, 21.889], [0.182, 5.401, 14.379], [7.299, 4.748, 23.907], [8.884, 2.744, 19.77], [9.21, 6.695, 14.489], [0.294, 2.302, 23.848], [9.048, 3.598, 23.482], [5.414, 7.685, 19.799], [5.552, 5.068, 22.088], [5.57, 6.775, 18.017], [7.301, 6.187, 22.377], [3.781, 6.474, 20.26], [7.837, 0.902, 16.143], [2.055, 8.846, 23.47], [0.305, 6.181, 22.375], [5.673, 7.672, 16.164], [5.474, 1.423, 17.981], [2.06, 7.593, 21.885], [7.293, 2.305, 23.85], [3.808, 7.554, 23.843], [9.052, 5.072, 22.095], [2.115, 7.615, 19.772], [3.801, 0.935, 22.37], [9.157, 7.736, 19.804], [0.337, 6.356, 20.202], [8.604, 9.514, 19.237], [0.243, 1.187, 20.284], [0.309, 7.552, 23.842], [3.644, 8.916, 19.85], [2.052, 5.066, 22.085], [9.052, 8.85, 23.475], [3.8, 3.579, 19.938], [7.326, 6.785, 20.131], [0.302, 9.993, 23.901], [6.762, 4.986, 17.803], [2.073, 2.602, 19.751], [9.76, 9.729, 16.977], [2.049, -0.182, 22.081], [0.3, 0.934, 22.375], [2.05, 3.597, 23.478], [1.838, 6.532, 17.933], [5.554, 7.596, 21.885], [1.929, 3.87, 18.141], [8.955, 4.238, 18.201], [3.357, 2.939, 15.697], [9.323, 2.942, 16.264], [9.566, 6.926, 17.982], [2.3, 5.422, 14.616], [7.265, 5.006, 14.347], [5.362, 2.633, 15.753], [2.886, 4.588, 16.473], [7.277, 8.848, 16.665], [3.669, 6.929, 13.799], [-0.148, 1.117, 15.289], [2.99, 6.656, 11.533], [4.875, 8.733, 14.396], [0.847, 7.816, 15.706], [7.432, 6.29, 16.297], [0.413, 5.187, 12.422], [0.841, 9.613, 14.136], [9.159, 4.058, 14.422], [5.852, 9.498, 18.998], [9.002, 7.753, 16.176], [0.267, -0.045, 18.683], [9.205, 1.51, 18.233]]}, "run_times": ["melt and quench of 2 cells with the learned potential PET-MAD, 64 runs (167 atoms): 2,131 to 6,857 s each on 4 vCPUs (AMD EPYC, Intel Xeon).", "r²SCAN relaxation, 127 runs (167 atoms): 118 to 1,053 s each on 16 vCPUs (AMD EPYC, Intel Xeon).", "HSE06 single point, 4 runs (167 atoms): 379 to 1,100 s each on 16 vCPUs (AMD EPYC)."]}